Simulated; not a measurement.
{"property": "migration barrier of a dopant or an impurity", "host": "TiO2", "host_structure": "rutile", "guest": "Ca", "defect": "interstitial Ca", "charge": 2, "unpaired_electrons": 0, "choice_of_charge": "Only this charge was tried. It needn't be the stable one at a given Fermi level.", "definition": "The highest point of the lowest path that was found on which the guest can travel without end in at least one direction, counted from the defect's lowest form (a form is a relaxed local minimum), at a fixed charge and spin. As for diffusion in equilibrium, the path needn't pass through that form, though a guest that starts there has to get out of it first. The guest may take a host atom's site while that atom stays beside it (within 3.3 Å for the lowest form, unless the path has a lower one, and about 4.5 Å on the way, or 0.3 Å more in the larger cell). It leaves out the energy to form the defect, and any trapping at others.", "method": "Plane-wave PAW DFT in our DFT code, on the host's r²SCAN lattice, with the supercell fixed and all atoms free. Forms were relaxed from many starts and joined by climbing-image elastic bands, in r²SCAN at 420 eV, in 72 sites with one mean-value k-point. The search then went on from its low forms and hops in 270 sites with one mean-value k-point. In all it took 93 relaxations and 76 bands in r²SCAN. r²SCAN's barrier is from single points on the deciding structures, at 520 eV with 2×2×2 k-points. HSE06's adds to each of those the change from r²SCAN to HSE06 in the 72-site cell, where both relaxed the forms and the bands. HSE06 had no search of its own. The barrier has no spin polarisation. Single points at 420 eV, with the searches' k-points, then tested the lowest form and the highest saddle against r²SCAN's triplet and, if that lay under 2.5 eV above, against a start with opposite spins. Warnings about magnetism can come from those. A charged cell has a uniform background, and no correction, which would nearly cancel in a barrier. There is no zero-point, thermal, spin–orbit or added dispersion term.", "known_errors": "Against measured barriers of interstitials, r²SCAN missed 13 in covalent semiconductors, mostly silicon, by 0.11 eV on average (at worst 0.75 too low); 5 of H, Li and He in TiO₂, SnO₂ and In₂O₃ by 0.42 eV on average (at worst 1.15 too low); and 10 loosely measured ones, most in nitrides, by 0.43 eV on average (at worst 1.15 too low). HSE06 did about as well. None was of a halogen or in HfO₂, ZrO₂ or Al₂O₃, and a measured barrier can include trapping or be along a harder direction. The search can miss a lower form or path. A second one, with other random starts and twice the effort, moved 3 of 97 barriers by over 0.1 eV. VASP, on the same structures, came within 0.02 eV of 18 r²SCAN barriers of closed-shell defects in hosts with a gap, on average, and 0.11 at worst.", "doubts": ["Some of these results are doubtful; see the notes after them."], "migration_barrier_eV": {"r2SCAN": 1.29, "HSE06": 1.4}, "r2SCAN_barrier_is_for_travel": "along [0 0 1]", "directions": {"about": "These are r²SCAN's as relaxed, and those by extent count from form A. Directions and planes are in the conventional cell, and stand for their equivalents, which together may span more dimensions than one path does. All but the lowest had a lighter search, and so are upper bounds.", "r2SCAN_barriers_by_extent_of_travel_eV": {"along [0 0 1]": 1.29, "in all three dimensions": 1.59}}, "path": {"about": "Structures and energies here are r²SCAN's as relaxed, before the final single points, and energies count from form A. A letter stands for all of a form's copies by symmetry, and a hop may be taken either way. Up to five of the lowest forms are listed, with those on the path. Other atoms than those named may lie well off their sites.", "forms": {"A": {"r2SCAN_energy_eV": 0.0, "is": "Ca 0.7 Å from a site of Ti, with a displaced Ti atom 2.8 Å from it. Nearest to the guest are 3 O at 2.10 Å and 4 O at 2.40 to 2.56 Å."}, "B": {"r2SCAN_energy_eV": 0.01, "is": "Ca 0.4 Å from a site of Ti, with a displaced Ti atom 3.0 Å from it. Nearest to the guest are 6 O at 2.13 to 2.35 Å."}, "C": {"r2SCAN_energy_eV": 1.08, "is": "Ca 0.8 Å from a site of Ti, with a displaced Ti atom 2.9 Å from it. Nearest to the guest are 3 O at 2.10 to 2.16 Å and 4 O at 2.39 to 2.54 Å."}, "D": {"r2SCAN_energy_eV": 1.21, "is": "Ca between the sites. Nearest to the guest are 4 O at 2.10 Å and 4 O at 2.60 to 2.61 Å."}, "E": {"r2SCAN_energy_eV": 1.46, "is": "Ca 0.6 Å from a site of Ti, with a displaced Ti atom 2.8 Å from it. Nearest to the guest are 6 O at 2.08 to 2.53 Å."}}, "hops": [{"hop": 1, "between": ["D", "D"], "largest_moves": "Ca by 1.5 Å", "r2SCAN_energies_along_it_eV": [1.21, 1.24, 1.29, 1.24, 1.21], "is_the_highest": true}], "a_sequence_of_hops_that_repeats": [1], "at_the_highest_saddle": "Nearest to the guest are 6 O at 2.07 to 2.21 Å.", "r2SCAN_top_of_the_lowest_path_found_that_passes_through_A_as_relaxed_eV": 1.59}, "r2SCAN_as_relaxed_by_sites_in_the_supercell_eV": {"72": 1.17, "270": 1.29, "72, for the larger cell's form and saddle": 1.17}, "structures": {"about": "The cells are the host's r²SCAN ones. The atoms are those within 4.5 Å of the guest, in Å from it, as r²SCAN relaxed them. The saddle needn't lie beside the lowest form.", "space_group": "P4_2/mnm (136)", "conventional_cell_ang": [[4.597, 0.0, 0.0], [0.0, 4.597, 0.0], [0.0, 0.0, 2.953]], "supercell_ang": [[13.791, 0.0, 0.0], [0.0, 13.791, 0.0], [0.0, 0.0, 14.767]], "lowest_form": ["Ca 0.00 0.00 0.00", "O 0.31 0.78 -1.92", "O 0.31 0.78 1.92", "O 0.78 -1.95 0.00", "O -2.03 1.29 0.00", "O -1.75 -1.08 1.41", "O -1.75 -1.08 -1.41", "O 2.35 1.03 0.00", "Ti -2.79 -0.38 0.00", "O 0.67 2.85 0.00", "Ti -0.72 -0.24 2.96", "Ti -0.72 -0.24 -2.96", "Ti 1.65 2.13 1.51", "Ti 1.65 2.13 -1.51", "Ti 1.61 -2.69 1.47", "Ti 1.61 -2.69 -1.47", "O 0.66 -1.75 2.93", "O 0.66 -1.75 -2.93", "O 2.99 -1.20 1.49", "O 2.99 -1.20 -1.49", "O -2.13 1.13 2.96", "O -2.13 1.13 -2.96", "Ti 3.89 -0.31 0.00", "Ti -3.01 2.22 1.53", "Ti -3.01 2.22 -1.53", "O -2.05 -3.52 0.00", "O -1.59 3.45 1.51", "O -1.59 3.45 -1.51", "O 2.59 1.17 -3.00", "O 2.59 1.17 3.00", "O 0.79 3.01 3.01", "O 0.79 3.01 -3.01", "O 0.25 -4.08 1.49", "O 0.25 -4.08 -1.49", "O -3.97 -1.83 0.00", "Ti -2.97 -2.84 1.54", "Ti -2.97 -2.84 -1.54", "O 2.59 -3.56 0.00", "Ti -0.70 4.39 0.00", "O -4.23 0.46 1.34", "O -4.23 0.46 -1.34"], "highest_saddle": ["Ca 0.00 0.00 0.00", "O -1.10 -1.75 0.00", "O 1.10 1.76 0.00", "O 1.48 -0.86 -1.40", "O -1.48 0.86 -1.40", "O -1.48 0.87 1.40", "O 1.48 -0.86 1.40", "Ti -2.77 -0.01 0.00", "Ti 2.77 0.02 0.00", "Ti -0.11 -2.59 -1.48", "Ti 0.11 2.59 1.49", "Ti 0.11 2.59 -1.48", "Ti -0.11 -2.59 1.49", "O -0.88 -1.42 -2.89", "O 0.88 1.42 -2.89", "O 0.88 1.42 2.89", "O -0.88 -1.42 2.89", "O 0.91 -3.25 0.00", "O -0.91 3.25 0.00", "Ti -2.20 0.06 -2.90", "Ti -2.20 0.06 2.90", "Ti 2.20 -0.05 2.90", "Ti 2.21 -0.06 -2.90", "O -3.28 -0.90 -1.54", "O 3.28 0.91 -1.55", "O 3.28 0.91 1.55", "O -3.28 -0.90 1.55", "O 3.83 -1.41 0.00", "O -3.83 1.42 0.00", "O -1.41 -3.85 -1.51", "O -1.40 -3.85 1.51", "O 1.41 3.85 -1.51", "O 1.40 3.85 1.51", "O 0.90 -3.22 -2.98", "O 0.90 -3.22 2.98", "O -0.90 3.22 -2.98", "O -0.90 3.22 2.98"]}, "notes_on_the_results": {"doubts": ["The test that the top is a first-order saddle didn't settle."]}, "warnings_in_any_run_including_those_set_aside": {"cutoff_below_recommended": "The cutoff of 420 eV is below the recommended 500 eV.", "changed_orbitals": "An atom's p, d or f electrons moved to other orbitals or atoms between two SCF runs.", "neb_end_point": "The last end point is at least 0.031 eV higher than another geometry on the same side of the energy maximum, so the barrier from this end point is underestimated.", "lost_moment": "An atom or the cell lost its initial magnetic moment.", "no_starting_moments": "The calculation may have missed a lower-energy magnetic state."}, "run_times": ["a first look at one charge, with several r²SCAN relaxations side by side, in our DFT code (73 atoms): 170 s on 16 vCPUs (AMD EPYC).", "a stretch of the search, which is many r²SCAN relaxations and elastic bands, in our DFT code, 2 runs (73 to 271 atoms): 5,027 to 6,329 s each on 16 vCPUs (AMD EPYC).", "r²SCAN single point, in our DFT code, 2 runs (73 atoms): 11 to 16 s each on 16 vCPUs (AMD EPYC).", "r²SCAN single point, at the higher cutoff and on the finer mesh, in our DFT code, 3 runs (271 atoms): 338 to 369 s each on 16 vCPUs (AMD EPYC).", "relaxations in r²SCAN and then in HSE06, in our DFT code, 2 runs (73 atoms): 69 to 96 s each on 16 vCPUs (AMD EPYC).", "elastic bands in r²SCAN and then in HSE06, with their ends' relaxations, in our DFT code (73 atoms): 482 s on 16 vCPUs (AMD EPYC).", "HSE06 single point, in our DFT code (73 atoms): 37 s on 16 vCPUs (AMD EPYC).", "r²SCAN single points that test a closed shell against spin-polarised states, in our DFT code, 3 runs (73 to 271 atoms): 39 to 717 s each on 16 vCPUs (AMD EPYC)."]}